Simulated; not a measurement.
{"material": "amorphous AlN", "defect": "S in place of N", "method": "These results are calculated by density functional theory, in the hybrid HSE06 unless a key names another functional. The film is modelled by 6 periodic cells, with no surface, which were chosen from 12 for a low energy and a wide gap. First the learned potential PET-MAD-S 1.6 quenched them from the melt at about 100 K/ps, with springs to keep hot anions from pairing. r²SCAN then aged each by keeping whichever of over 100 local disturbances lowered it, and r²SCAN+rVV10 relaxed it to zero stress. Plain r²SCAN then relaxed its atoms once more. Each site is a random N atom of a cell. The film only relaxes about the defect, and isn't melted or annealed with it, so an impurity that was there during growth may be bonded otherwise. Our plane-wave PAW DFT code relaxed each charge at fixed volume and spin, first in r²SCAN (500 eV) from distorted starts and from the neighbouring charges' structures, and then in HSE06 (450 eV) from the best of those, at the k-point (¼, ¼, ¼), with Γ too for the band edges. Spin–orbit coupling and zero-point motion are left out. Charged cells have Kumagai and Oba's correction, and vertical levels that of Gake et al., both in our own code, with the film's dielectric constants from perturbation theory in r²SCAN, at Γ in one to three of its cells.", "known_error": "In our tests, mostly on vacancies, H and main-group guests in oxides and nitrides, a site's thermodynamic level in HSE06 moved by 0.05 eV in VASP at the same structures (root mean square), by 0.2 in a cell four times as large, and by 0.2 with 60% more starts, which moved a mean of six sites by 0.1. Most hardly moved, and a few by 1 eV or more. Those starts moved HSE06's vertical levels by 0.4 eV, and formation energies in both HSE06 and r²SCAN by 0.2, apart from two sites in Si₃N₄. Where we compared them, HSE06's gaps of such cells lay from about 1.5 eV under measured ones (SiO₂ and AlN) to about 1 over (Nb₂O₅), so whether a level near an edge is in a real film's gap isn't settled.", "check_against_measurements": "We found no measured level of an identified defect in an amorphous nitride. In HSE06, eleven vertical levels in amorphous oxides were 0.9 eV from measured absorption, photoemission and detrapping energies (root mean square), which misses our bar of 0.6, though an absorption also has the attraction that these leave out. The error in a change was 1.2 eV, against 2.1 for predicting none. HSE06's thermodynamic levels in two silicate glasses failed against redox potentials in melts: under 80% of pairs were in order, and changes were worse than predicting none. A melt compensates each charge and these cells don't, and the errors follow the defect's charge, by about 1 eV for each unit.", "definitions": "A level is the Fermi level at which two relaxed charges are equal in energy, whatever barrier lies between them. A vertical level keeps the atoms of its first charge, and has no attraction between electron and hole. Each method's edges are its own highest filled and lowest empty levels of the same cell with nothing added. They can be tail states, and they and the film's own traps can lie on the miscoordinated atoms that a fast quench leaves. U is the level at which a charge gains an electron less that at which it loses one. It is given only at sites where every carrier is on or beside the defect, so its mean needn't be the difference of the mean levels. A carrier counts as spread if under about half of it lies in a sphere of 15 atoms' volume. So small a cell can't hold a shallow, hydrogen-like state. A state with no unpaired electron is spin-restricted. Each method has its own state of each charge, which is the lowest that it found, except that one with a spread carrier has to be 0.7 eV lower to count, and one with a carrier trapped elsewhere 0.5 eV. Charges that weren't tried can be lower, as the film itself can trap further carriers. A bond is any contact within 0.45 Å of the covalent radii's sum that no third atom bridges at over 80°. Formation energies have the Fermi level at the method's own valence edge, and exchange atoms with orthorhombic S₈ and N₂ molecules. They leave out what the glass itself gained, where undoing the defect shows a gain. An atom's spin or share is that in its Voronoi cell.", "charges_tried": ["+2", "+1", "0", "−1"], "site": "6 of 6", "place_angstrom": [5.07, 6.1, 5.5], "bonds_of_the_N_that_was_there_in_r2scan": "Al at 1.80, Al at 1.85, Al at 1.92, Al at 2.33 Å", "the_host_cells_atoms_by_number_of_bonds_in_r2scan": {"Al": {"4": 51, "5": 3}, "N": {"3": 1, "4": 49, "5": 4}}, "structure_before_relaxing_made_from_the_r2scan_host": {"lattice_angstrom": [[10.345, -0.01, -0.03], [-0.01, 10.449, 0.136], [-0.03, 0.136, 10.866]], "positions_angstrom": {"Al1": [2.64, 5.75, 8.43], "Al2": [3.62, 6.28, 2.15], "Al3": [2.04, 7.48, 6.22], "Al4": [5.3, 8.12, 1.53], "Al5": [7.94, 7.96, 10.66], "Al6": [5.84, 3.14, 5.08], "Al7": [6.92, 2.48, 2.46], "Al8": [7.65, 4.36, 9.12], "Al9": [6.53, 1.86, 7.75], "Al10": [9.34, 6.82, 5.36], "Al11": [10.36, 9.59, 3.05], "Al12": [4.44, 0.67, 1.73], "Al13": [5.62, 0.11, 3.79], "Al14": [2.45, 4.37, 10.92], "Al15": [2.85, 9.92, 7.93], "Al16": [1.67, 7.42, 3.79], "Al17": [7.8, 7.5, 7.73], "Al18": [8.33, 1.03, 4.96], "Al19": [0.64, 2.03, 5.98], "Al20": [1.8, 2.66, 8.92], "Al21": [5.23, 5.73, 10.55], "Al22": [6.14, 2.59, 10.86], "Al23": [9.36, 6.73, 2.47], "Al24": [0.4, 8.05, 8.86], "Al25": [0.54, 1.56, 3.34], "Al26": [3.15, 2.39, 3.88], "Al27": [5.68, 9.65, 6.61], "Al28": [4.69, 4.04, 8.49], "Al29": [10.06, 10.11, 10.99], "Al30": [8.53, 9.84, 7.49], "Al31": [0.27, 9.4, 5.95], "Al32": [2.78, 9.32, 10.89], "Al33": [9.11, 4.09, 4.35], "Al34": [3.48, 5.15, 5.01], "Al35": [10.17, 5.59, 10.41], "Al36": [7.68, 0.61, 10.3], "Al37": [5.56, 6.44, 7.21], "Al38": [9.65, 2.34, 0.02], "Al39": [3.6, 1.76, 6.74], "Al40": [4.8, 7.65, 4.52], "Al41": [7.97, 4.5, 6.61], "Al42": [4.19, 0.7, 9.64], "Al43": [6.62, 5.7, 3.8], "Al44": [1.18, 4.6, 2.5], "Al45": [5.08, 8.02, 9.23], "Al46": [2.92, 10.09, 4.82], "Al47": [0.63, 4.9, 7.14], "Al48": [1.4, 7.38, 0.96], "Al49": [4.95, 3.97, 2.18], "Al50": [7.71, 8.61, 4.57], "Al51": [1.81, 1.55, 1.06], "Al52": [8.36, 4.76, 1.29], "Al53": [7.67, 10.29, 2.05], "Al54": [9.46, 1.95, 8.0], "N55": [5.98, 4.13, 9.87], "N56": [0.46, 7.91, 2.46], "N57": [3.27, 7.87, 1.24], "N58": [9.7, 2.33, 4.52], "N59": [6.03, 7.5, 10.78], "N60": [3.22, 0.49, 0.4], "N61": [3.07, 8.22, 4.76], "N62": [5.84, 9.87, 2.08], "N63": [0.7, 6.13, 8.79], "N64": [7.28, 4.28, 4.94], "N65": [0.55, 7.65, 5.19], "N66": [1.05, 10.38, 4.45], "N67": [7.84, 1.72, 0.98], "N68": [8.13, 6.94, 3.87], "N69": [2.37, 2.3, 5.52], "N70": [3.87, 0.68, 3.49], "N71": [0.99, 8.83, 10.5], "N72": [4.44, 6.21, 8.76], "N73": [2.98, 4.07, 9.14], "N74": [9.6, 5.1, 5.93], "N75": [1.31, 5.5, 0.75], "N76": [8.6, 8.37, 6.25], "N77": [0.31, 0.53, 1.61], "N78": [4.03, 4.94, 0.94], "N79": [1.45, 8.81, 7.45], "N80": [6.04, 1.22, 9.56], "N81": [8.82, 8.44, 8.93], "N82": [7.96, 3.04, 7.82], "N83": [8.89, 6.48, 0.65], "N84": [5.23, 2.29, 1.53], "N85": [1.81, 2.74, 2.59], "N86": [3.94, 10.38, 6.47], "N87": [1.17, 2.86, 10.68], "N88": [6.04, 8.19, 7.69], "N89": [8.58, 10.01, 3.69], "N90": [6.69, 1.64, 4.13], "N91": [2.9, 1.29, 8.42], "N92": [3.86, 9.33, 9.39], "N93": [2.34, 5.64, 6.58], "N94": [5.27, 6.83, 2.89], "N95": [7.3, 5.74, 7.82], "N96": [5.13, 2.9, 6.97], "N97": [8.31, 9.46, 0.56], "N98": [9.69, 4.82, 2.73], "N99": [4.41, 3.75, 4.01], "N100": [9.81, 0.56, 6.61], "N101": [7.1, 0.41, 6.77], "N102": [9.38, 1.06, 9.64], "N103": [6.82, 4.38, 2.23], "N104": [5.96, 9.05, 4.88], "N105": [8.92, 4.17, 10.49], "N106": [0.53, 3.06, 7.61], "N107": [2.39, 5.72, 3.46], "S108": [5.07, 6.1, 5.5]}}, "gap_in_hse06_ev": 3.47, "gap_in_r2scan_ev": 2.75, "levels": [{"charges": "+2/+1", "above_valence_edge_in_hse06_ev": -0.18, "below_conduction_edge_in_hse06_ev": 3.64, "above_valence_edge_in_r2scan_ev": -0.6, "notes_on_hse06": ["Here it lies below the valence edge, so charge +2 is at best metastable."]}, {"charges": "+1/0", "above_valence_edge_in_hse06_ev": 2.98, "below_conduction_edge_in_hse06_ev": 0.49, "above_valence_edge_in_r2scan_ev": 2.35, "notes_on_hse06": ["Here a carrier lies mainly on the film's atoms beyond the defect's first neighbours at charge 0, in a trap that the film has anyway or that the defect made."]}, {"charges": "0/−1", "above_valence_edge_in_hse06_ev": 2.7, "below_conduction_edge_in_hse06_ev": 0.76, "above_valence_edge_in_r2scan_ev": 2.25, "notes_on_hse06": ["Here a carrier lies mainly on the film's atoms beyond the defect's first neighbours at charge 0 and −1, in a trap that the film has anyway or that the defect made."]}, {"charges": "+1/−1", "above_valence_edge_in_hse06_ev": 2.84, "below_conduction_edge_in_hse06_ev": 0.62, "above_valence_edge_in_r2scan_ev": 2.3, "notes_on_hse06": ["Here a carrier lies mainly on the film's atoms beyond the defect's first neighbours at charge −1, in a trap that the film has anyway or that the defect made."]}], "vertical_levels": [{"from_charge": "+2", "to_charge": "+1", "above_valence_edge_in_hse06_ev": 0.82, "below_conduction_edge_in_hse06_ev": 2.65}], "states_in_hse06": [{"charge": "+2", "unpaired_electrons": 1, "carriers": "on or beside the defect", "formation_energy_in_r2scan_ev": -0.1, "correction_included_in_hse06_ev": 0.94, "bonds_of_the_added_S": "Al at 2.16, Al at 2.30, Al at 2.49 Å", "atoms_with_most_spin": [{"atom": "N64", "spin": 0.42, "from_the_added_atom_angstrom": 2.6, "bonds": "Al at 1.87, Al at 1.88, Al at 1.99, Al at 2.14 Å"}, {"atom": "S108", "spin": 0.38}], "unpaired_electrons_tried_in_either_method": [1], "starts": {"HSE06": 1, "r²SCAN": 13}, "largest_force_ev_per_angstrom": 0.021, "relaxed_positions_of_atoms_that_moved_over_0.15_angstrom": {"Al28": [4.67, 3.82, 8.52], "Al34": [2.97, 4.63, 5.04], "Al37": [5.65, 6.45, 7.65], "Al43": [6.76, 5.72, 3.52], "Al45": [5.06, 8.12, 9.36], "N64": [7.13, 4.4, 4.96], "N69": [2.4, 2.65, 5.49], "N72": [4.34, 6.36, 8.94], "S108": [5.07, 5.8, 5.68]}}, {"charge": "+1", "unpaired_electrons": 0, "lowest_of_the_charges_tried_at_fermi_levels": "below 2.84 eV", "formation_energy_in_r2scan_ev": -0.7, "correction_included_in_hse06_ev": 0.29, "bonds_of_the_added_S": "Al at 2.12, Al at 2.23, Al at 2.40, Al at 2.68 Å", "unpaired_electrons_tried_in_either_method": [0], "starts": {"HSE06": 1, "r²SCAN": 10}, "largest_force_ev_per_angstrom": 0.011, "relaxed_positions_of_atoms_that_moved_over_0.15_angstrom": {"Al28": [4.68, 3.86, 8.51], "Al34": [3.01, 4.67, 5.07], "Al37": [5.61, 6.47, 7.61], "Al43": [6.74, 5.67, 3.63], "Al45": [5.06, 8.12, 9.36], "N69": [2.42, 2.65, 5.49], "N72": [4.34, 6.36, 8.94], "S108": [5.01, 5.86, 5.67]}}, {"charge": "0", "unpaired_electrons": 1, "carriers": "some trapped elsewhere in the film", "formation_energy_in_r2scan_ev": 1.65, "bonds_of_the_added_S": "Al at 2.14, Al at 2.23, Al at 2.40, Al at 2.71 Å", "shortest_new_or_shortened_unbridged_contacts_between_the_films_cations": ["Al28–Al42 at 2.81 Å"], "atoms_with_most_spin": [{"atom": "Al28", "spin": 0.26, "from_the_added_atom_angstrom": 3.8, "bonds": "N at 1.83, N at 1.91, N at 1.96, Al at 2.81 Å"}, {"atom": "Al42", "spin": 0.21, "from_the_added_atom_angstrom": 6.4, "bonds": "N at 1.90, N at 1.93, N at 1.94, N at 2.03, Al at 2.81 Å"}], "other_minima": [{"uncorrected_energy_over_this_in_hse06_ev": 0.07, "unpaired_electrons": 1}], "unpaired_electrons_tried_in_either_method": [1], "starts": {"HSE06": 3, "r²SCAN": 15}, "largest_force_ev_per_angstrom": 0.023, "relaxed_positions_of_atoms_that_moved_over_0.15_angstrom": {"Al28": [4.59, 3.5, 8.7], "Al34": [3.01, 4.68, 5.07], "Al37": [5.57, 6.44, 7.68], "Al42": [4.14, 0.89, 9.64], "Al43": [6.73, 5.66, 3.64], "Al45": [5.06, 8.19, 9.36], "N69": [2.41, 2.66, 5.48], "N72": [4.27, 6.49, 8.99], "N92": [3.85, 9.5, 9.41], "S108": [5.0, 5.87, 5.7]}}, {"charge": "−1", "unpaired_electrons": 0, "carriers": "some trapped elsewhere in the film", "lowest_of_the_charges_tried_at_fermi_levels": "above 2.84 eV", "formation_energy_in_r2scan_ev": 3.9, "correction_included_in_hse06_ev": 0.22, "bonds_of_the_added_S": "Al at 2.14, Al at 2.21, Al at 2.41, Al at 2.66 Å", "shortest_new_or_shortened_unbridged_contacts_between_the_films_cations": ["Al30–Al36 at 2.43 Å"], "trapped_pairs": [{"what": "a pair of electrons", "mainly_on": [{"atom": "Al36", "share": 0.26, "from_the_added_atom_angstrom": 6.7, "bonds": "N at 1.89, N at 1.90, N at 2.09, Al at 2.43 Å"}, {"atom": "Al30", "share": 0.14, "from_the_added_atom_angstrom": 5.5, "bonds": "N at 1.80, N at 1.85, N at 1.92, Al at 2.43 Å"}, {"atom": "N101", "share": 0.11, "from_the_added_atom_angstrom": 5.5, "bonds": "Al at 1.80, Al at 1.86, Al at 1.89, Al at 2.09 Å"}]}], "other_minima": [{"uncorrected_energy_over_this_in_hse06_ev": 0.22, "unpaired_electrons": 0}], "unpaired_electrons_tried_in_either_method": [0, 2], "starts": {"HSE06": 2, "r²SCAN": 33}, "largest_force_ev_per_angstrom": 0.016, "relaxed_positions_of_atoms_that_moved_over_0.15_angstrom": {"Al5": [7.98, 7.85, 10.77], "Al9": [6.53, 1.79, 7.61], "Al18": [8.24, 1.09, 4.77], "Al22": [6.28, 2.5, 10.76], "Al28": [4.79, 3.4, 8.68], "Al29": [10.24, 10.11, 11.14], "Al30": [8.28, 10.1, 7.19], "Al34": [3.02, 4.66, 5.06], "Al36": [8.32, -0.24, 9.48], "Al37": [5.63, 6.46, 7.64], "Al42": [3.98, 0.82, 9.59], "Al43": [6.72, 5.66, 3.64], "Al45": [5.08, 8.19, 9.33], "Al53": [7.7, 10.4, 1.81], "N69": [2.38, 2.65, 5.45], "N72": [4.33, 6.47, 8.95], "N80": [5.55, 1.68, 9.27], "N81": [8.91, 8.28, 9.1], "N90": [6.67, 1.7, 3.94], "N91": [2.73, 1.3, 8.28], "N96": [5.13, 2.84, 6.82], "N97": [8.47, 9.4, 0.51], "N101": [6.93, 0.54, 6.29], "N102": [9.76, 0.99, 9.69], "S108": [5.01, 5.88, 5.67]}}]}